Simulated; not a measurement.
{"formula": "CdSbS2Cl", "space_group": "Pnma", "property": "point defect", "of": {"defect": "Sb vacancy"}, "method": {"name": "r²SCAN supercell at one k-point, searched from several starting structures in PBEsol, corrected for its size, and set against HSE06's band edges", "program": "VASP 6.6.1, with our DFT code for the band edges and the permittivity, and pydefect 0.10.1 for the correction"}, "notes": ["Charges from +3 to −3 were calculated, in a supercell of 60 atoms whose images lie 9.7 Å apart. There, at one mean-value k-point, away from Γ, VASP relaxed 50 defect structures with PBEsol, and then, with r²SCAN, the best at each charge that the defect held. A relaxation stops, often at its first step in the second functional, once it is predicted to gain under 4 meV more in the first or 8 meV in the second, and that gain is counted. One that runs out of steps may have up to 50 meV left. The size correction (after Kumagai and Oba) uses a static permittivity of 14 to 63 by axis.", "The remaining notes are on the crystal's structure and ground state.", "The gap in r²SCAN is typically 20 to 30% too narrow, by our tests."], "caution": "Some of these results are doubtful; see the notes after them.", "values": {"host_band_gap_eV": 2.41, "stable_charges": [3, 1, -1, -3], "further_charges_may_be_stable": true, "transition_levels": [{"charges": "+3/+1", "above_valence_band_eV": 0.35, "below_conduction_band_eV": 2.06}, {"charges": "+1/-1", "above_valence_band_eV": 1.08, "below_conduction_band_eV": 1.33}, {"charges": "-1/-3", "above_valence_band_eV": 1.08, "below_conduction_band_eV": 1.33}], "formation_energy_with_fermi_level_at_valence_band_top_eV": {"+3": -0.15, "+2": 0.22, "+1": 0.54, "0": 2.21, "-1": 2.69, "-3": 4.85}, "formation_energy_with_fermi_level_in_mid_gap_eV": 1.24, "growth_for_these_energies": {"favours_the_defect": "most", "chemical_potentials_from_elements_at_0_K_eV": {"Sb": -0.81}, "in_equilibrium_with": ["elemental S", "solid CdCl₂ from the Materials Project", "solid CdS from the Materials Project"]}, "opposite_growth": {"chemical_potentials_from_elements_at_0_K_eV": {"Sb": 0.0}, "in_equilibrium_with": ["elemental Sb"], "adds_to_formation_energy_eV": 0.81}}, "structure": {"cell": {"a": 9.689, "b": 3.923, "c": 12.589}, "sites": [["Cd", "4c", -0.0029, 0.25, 0.2321], ["Sb", "4c", 0.316, 0.25, 0.9654], ["S", "4c", 0.0516, 0.25, 0.6104], ["S", "4c", 0.2392, 0.25, 0.3324], ["Cl", "4c", 0.431, 0.25, 0.6084]], "relaxed_in": "r²SCAN", "starting_structure": "a measured one from the Crystallography Open Database"}, "ground_state": {"method": "r²SCAN", "program": "our DFT code", "energy_above_hull_meV_per_atom": 0, "magnetic_order": "none"}, "notes_on_the_results": {"notes": ["Aligned by the mean electrostatic potential, HSE06's valence-band top lies 0.32 eV below r²SCAN's, and its conduction-band bottom 0.15 eV above r²SCAN's, whose gap is 1.94 eV with the supercell's settings. These values leave out spin–orbit coupling, which narrows the ground state's gap by 0.06 eV. Unless it is said below, a deep level stays put while those edges move, so its depth changes by that edge's shift.", "The level (+3/+1) takes more than one electron at once, but there the charge +2 lies 0.03 eV higher, so near that a negative U isn't shown. The level (+1/−1) takes more than one electron at once (negative U), and there the charge 0 lies 0.59 eV higher. The level (−1/−3) takes more than one electron at once (negative U), and there the charge −2 lies 0.22 eV higher with its hole self-trapped (and its self-interaction taken out).", "At a charge of −3, its 5 nearest S (at first 2.47 to 2.97 Å away) move about 0.05 Å outwards. At a charge of −1, its 5 nearest S (at first 2.47 to 2.97 Å away) move by up to 0.2 Å outwards and 0.6 Å inwards, and two S have formed a bond of 2.08 Å. At a charge of +1, one S atom nearby moves 2.4 Å, into the empty site, and then has 2 S at 2.07 Å. At a charge of +3, one S atom nearby moves 3.2 Å, into the empty site, and then has 3 S at 2.02 to 2.12 Å.", "The following capture's numbers are only for information, and aren't settled, since one of its two states is never stable. At a charge of −2 the defect can capture an electron from the conduction-band bottom, which frees 1.55 eV. The atoms then move, by 4.3 amu^½ Å in mass-weighted distance, and give 0.69 eV to phonons, so the emission peaks at 0.86 eV. Of that relaxation, 0.22 eV is the correction for the cell's size, mostly for the ions' polarisation beyond it. The motion and its forces are only those within the cell. By the forces that set off that motion, the phonons' mean energy is 20 meV, and so the Huang–Rhys factor is 34. That makes the band 0.28 eV wide at half its height in the cold, and 0.46 eV at 300 K. The two states' parabolas cross 0.27 eV up, which is the classical barrier to capture without light. Any error in HSE06's gap passes into these energies. This capture is at the level (−2/−3), 0.86 eV above the valence-band top and 1.55 eV below the conduction-band bottom. That isn't among the levels above, since the state at a charge of −2 misses being stable by 0.22 eV where it comes nearest. In that state the hole traps itself. 68% of its orbital is on one S, with 10% on one Cl nearby. The S's 2 bonds to Sb, of 2.58 Å, lengthen by 0.19 Å, and its 2 bonds to Cd, of 2.89 Å, lengthen by between 0.06 and 0.09 Å.", "At a charge of +3 at least one starting structure didn't settle, or rearranged the whole cell, and is left out. At a charge of −1 or above, the vacancy's holes can bond the anions around it in many ways. So further starting structures brought those anions together, or moved one towards the empty site. The most promising new structures, if any, were also relaxed in r²SCAN, and count where it finds them clearly lower. A still lower one isn't ruled out.", "With the Fermi level at the valence-band top, the formation energy is 3.99 eV at a charge of −2. By these runs that charge is never stable.", "Cl₂ is taken as no richer than at 1000 K and 1 bar, and all else is at 0 K. With the Fermi level less than 0.05 eV above the valence-band top, or less than 0.79 eV below the conduction-band bottom, its energy is below zero, so it would form until it had pushed the Fermi level back.", "At a charge of +3 it has in effect become S on Sb's site beside a vacancy of S. No barrier to that change was calculated, so a plain vacancy may persist, with other levels. Only the nearest neighbours are listed, so longer bonds may be left out. HSE06 often makes so wide a gap too narrow, by a few tenths of an eV or, in the widest, by over 2 eV, so levels may lie further from one edge or both than is given, and one just inside the true gap may be missed. The edges' error also passes into the formation energies of charged states, and of those with a shallow or localised carrier."], "on_the_method": {"known_error": "This sort of defect wasn't checked systematically, but donors' levels deeper than 0.1 eV were 0.4 eV from measured ones on average, and anion vacancies' 0.6 eV; formation energies were 0.5 eV off for Schottky and Frenkel pairs, nearly all in halides, and a like calculation of neutral oxygen vacancies was 0.8 eV off."}}, "run_times": {"this_property": ["Our DFT code, r²SCAN single point, 2 runs (20 atoms): 15 s (20 k-points) and 27 s (84 k-points) on 4 vCPUs (AMD EPYC).", "Our DFT code, HSE06 single point with band energies (20 atoms, 24 k-points, bands at 3 k-points): 2.1 min on 32 vCPUs (AMD EPYC).", "Our DFT code, r²SCAN single point with band energies (20 atoms, 48 k-points, bands at 4 k-points): 20 s on 4 vCPUs (AMD EPYC).", "Our DFT code, r²SCAN DFPT Γ-point phonons, permittivity and Born charges with their ground state (20 atoms, 40 k-points, further k-points of its own for the field's response): 2.2 min on 16 vCPUs (AMD EPYC).", "pydefect, finite-size charge corrections, 61 runs: 2 to 13 s each on 4 vCPUs (AMD EPYC), summing to 3.4 min.", "Its runs, timed or not, include those on the perfect crystal, and any on an element, but not those behind its hull of competing phases."]}}